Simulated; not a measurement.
{"fragment": "CH3CCHC(CH2)O", "formula": "C5H6O", "covered_by": "Si*, 18 in the cell, or 15.4 a nm²", "face": "CoSi(100)", "about": "Part of a network of reactions for the thermal atomic layer deposition of CoSi on itself. The slab was cut from the crystal at rev-vdW-DF2's lattice (a = 4.419 Å), and is 7.5 Å thick, with its lowest 50% of atoms held and Co and Si outermost. In rev-vdW-DF2 it had the lowest surface energy, by only 1 to 3%, of 29 endings of 6 low-index faces that aren't polar, each in its smallest cell, at chemical potentials midway between those of the film's equilibria with its two neighbouring solids. In rev-vdW-DF2's tests of this slab with Cl, CO and an adatom, a finer k-mesh than the energies' moved an energy of adsorption by up to 0.008 eV (0.5%), a wider cell (where the site was the same) by 0.005 eV (0.3%), and more held layers by 0.01 eV (0.7%), where the percentages are of those energies' mean size. The clean slab has no moment in rev-vdW-DF2, but r²SCAN+rVV10 has a magnetic state that is 20 meV an atom lower, which isn't used.", "method": "Plane-wave PAW DFT in our DFT code. rev-vdW-DF2 made the structures and vibrations, from starts that learned potentials proposed, and r²SCAN+rVV10, optB88-vdW and RPBE are single points on those structures. optB88-vdW is close kin to rev-vdW-DF2, so their agreement shows little. RPBE has no dispersion, so it binds large fragments too weakly, to the slab and to each other. A star marks what is adsorbed. Energies are electronic, with no zero-point energy unless they say so. PET-MAD ran with D3 dispersion. The slab is Co48Si48, with its lowest 48 atoms held, in a cell of 1.17 nm² by 27.5 Å, with a dipole correction. Its k-mesh is 2×2 shifted for structures and 3×3 for energies, which are extrapolated from a Gaussian smearing of 0.2 eV. Each energy had a search for lower electronic states. rev-vdW-DF2's also tested for a magnet, and the other methods have spin only where it found one. In a bond or a structure the slab's atoms are marked (s) and the layer's (l), and z is from the slab's highest atom under the layer alone. Atoms count as bonded within 1.22 times the sum of their covalent radii plus 0.1 Å, and hollows of different stacking aren't told apart. Wavenumbers are with the slab held still, so by the reduced mass the stretch of a bond to one of its atoms is too low, by up to about half where that atom is much the lighter. The layer is held still too, so the stretch of a heavy atom's bond to one of its light atoms can be several times too low. The layer serves as the surface. Its atoms stay near their places in the lowest arrangement found in which all touch the slab, and none of the slab's moves by over about 1.8 Å. Each energy is taken against that layer alone. Whatever the equation names is added to the whole layer. Whether such a layer would form, or last at a process's temperature, isn't tested here.", "the_layer_alone_in_rev-vdW-DF2": {"copies_by_their_bonds": {"Si to 1 Co and 1 Si": 10, "Si to 1 Co and 2 Si": 2, "Si to 2 Co and 2 Si": 2, "Si to 2 Co and 3 Si": 2, "Si to 2 Co and 1 Si": 1, "Si to 1 Co": 1}, "contacts_of_bonding_length_between_copies": {"Si–Si": 27}}, "known_errors": ["Against 9 binding energies of H, O and small molecules on Ru, Rh and Ir, derived from measurements, the mean absolute error was 0.33 eV (29% of the mean size) in rev-vdW-DF2, 0.49 (43%) in r²SCAN+rVV10, 0.33 (29%) in optB88-vdW and 0.29 (25%) in RPBE. In rev-vdW-DF2, all of them were too strong. RPBE's error is mostly that of NH₃ and two alkanes, which it binds too weakly or not at all. In rev-vdW-DF2, 7 differences between them of over 0.2 eV (0.61 on average) were 25% off, and 100% had the right sign. So rev-vdW-DF2 missed our pass mark (0.2 eV and 25%, with differences under 50% off and 85% right in sign). Trends between faces are barely tested. No measured case had a halogen, a precursor or a large ligand, or was on Mo or a compound.", "That check is of clean faces. Among spectators only two values were checked, water's binding among O on Ru and CO's barrier to burning among O on Rh (with 0.44 of a layer, against the measured 0.5), and the mean absolute error was 0.18 eV (20% of the mean size) in rev-vdW-DF2, 0.33 (37%) in r²SCAN+rVV10, 0.18 (21%) in optB88-vdW and 0.27 (30%) in RPBE. These are too few for a pass.", "A lower arrangement may exist. A fragment that is no step's reactant has seldom had such a start.", "Of 161 random states and tops on covered faces, a search twice as long from another seed found one lower by over 0.1 eV for 29 (18%), by 1.12 eV at most, and only a higher one for 25. It found one for 1 of the 2 that had none.", "In 14 random cases with no spin in the narrower cells, VASP's r²SCAN+rVV10 gave the saddles' heights over their two ends within 0.008 eV of this program's on average (1.0% of their mean size), and 0.04 eV at worst."], "search": "The learned potential PET-MAD relaxed 112 starts, and then 96 changes to the lowest. Another learned potential relaxed the lowest again, with more starts. DFT relaxed 4 of the proposed structures.", "reaction": "5 CH4(g) + H2O(g) → CH3CCHC(CH2)O* + 8 H2(g)", "its_energy_eV": {"covered": {"rev-vdW-DF2": 4.16, "r²SCAN+rVV10": 4.81, "optB88-vdW": 4.03, "RPBE": 6.08, "range": "2.05 eV, 43% of their mean size (0.78 eV without RPBE)", "signs": "agree"}, "clean": {"rev-vdW-DF2": 4.42, "r²SCAN+rVV10": 5.01, "optB88-vdW": 4.36, "RPBE": 6.5}}, "rise_from_the_clean_face_eV": {"rev-vdW-DF2": -0.26, "r²SCAN+rVV10": -0.2, "optB88-vdW": -0.33, "RPBE": -0.42, "range": "0.22 eV, 73% of their mean size (0.13 eV without RPBE)", "signs": "agree"}, "in_rev-vdW-DF2": {"bonded": "C to 1 Si; O to 1 Si; C to 2 Si", "bonded_on_the_clean_face": "C to 1 Co (×2); O to 1 Si; C to 1 Co and 1 Si", "bonds_to_the_slab_Å": {"C1–Si(l)": [1.98], "O5–Si(l)": [1.69], "C8–Si(l)": [1.96, 1.99]}, "own_bonds_Å": {"C1–C4": 1.49, "C4–O5": 1.38, "C4–C6": 1.36, "C6–C8": 1.49, "C8–C9": 1.53}, "bader_charge_e": -2.47, "bader_charges_e": {"C1": -0.56, "C4": 0.48, "O5": -1.34, "C6": -0.06, "C8": -1.12, "C9": 0.02}, "work_function_eV": {"the_layer_alone": 4.58, "with_it": 4.38}, "structure_Å": "C1 0.00 0.00 4.53; H2 -0.01 0.96 5.07; H3 0.69 -0.70 5.02; C4 -1.37 -0.56 4.36; O5 -1.42 -1.93 4.22; C6 -2.46 0.23 4.15; H7 -2.34 1.27 4.48; C8 -3.70 -0.01 3.36; C9 -4.99 0.33 4.10; H10 -5.21 -0.44 4.86; H11 -4.90 1.30 4.61; H12 -5.86 0.39 3.43; Si(l) 0.62 0.40 2.70; Si(l) -1.82 -2.53 2.68; Si(l) -3.28 1.11 1.80; Si(l) -3.91 -1.45 2.00"}, "doubts": ["Some of these results are doubtful; see the notes after them."], "notes_on_the_results": {"doubts": ["CH3CCHC(CH2)O* moves an atom of the slab or the layer by 0.81 Å, so it doesn't simply lie on the face as that was cut."]}, "run_times": ["a search for a fragment's layers with the learned potential PET-MAD (120 atoms): 4,148 s on 16 vCPUs (AMD EPYC).", "anneals by molecular dynamics, and relaxations with a learned potential, and not DFT (114 atoms): 152 s on one shared H100.", "relaxations with a learned potential, and not DFT, 2 runs (114 to 126 atoms): 2 to 47 s each on one shared H100.", "rev-vdW-DF2 relaxation of a slab in our DFT code, 9 runs (114 to 126 atoms): 94 to 394 s each on 16 vCPUs (AMD EPYC, Intel Xeon).", "rev-vdW-DF2 single point on a slab in our DFT code, with a search for lower electronic states, 4 runs (114 to 126 atoms): 37 to 1,071 s each on 16 vCPUs (AMD EPYC, Intel Xeon).", "a search for a fragment's poses with the learned potential PET-MAD (126 atoms): 1,524 s on 16 vCPUs (AMD EPYC).", "r²SCAN+rVV10 single point on a slab in our DFT code, with a search for lower electronic states, 2 runs (114 to 126 atoms): 309 to 432 s each on 16 vCPUs (AMD EPYC, Intel Xeon).", "optB88-vdW single point on a slab in our DFT code, with a search for lower electronic states, 2 runs (114 to 126 atoms): 168 to 181 s each on 16 vCPUs (Intel Xeon).", "RPBE single point on a slab in our DFT code, with a search for lower electronic states, 2 runs (114 to 126 atoms): 49 to 63 s each on 16 vCPUs (AMD EPYC, Intel Xeon).", "rev-vdW-DF2 force constants of an adsorbate by finite differences in our DFT code, 2 runs (126 atoms): 872 to 1,555 s each on 16 vCPUs (AMD EPYC, Intel Xeon)."]}